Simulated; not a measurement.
{"formula": "RbNa2TaO4", "space_group": "I-42m", "property": "band gap", "method": {"name": "HSE06, without phonons or spin–orbit coupling, but for the values that name the coupling", "program": "dft", "known_error": "In our tests on 35 oxides of early transition metals to which it gave over 4 eV, HSE06's gap was always wider than the measured one, mostly an edge of absorption, by 1.0 eV on average."}, "notes": ["The change that spin–orbit coupling makes to the gap is from HSE06 made self-consistent with it.", "Coordinates of k are in the reciprocal axes of the conventional cell."], "structure": {"cell": {"a": 5.921, "c": 7.659}, "sites": [["Rb", "2a", 0, 0, 0], ["Na", "4d", 0, 0.5, 0.25], ["Ta", "2b", 0, 0, 0.5], ["O", "8i", 0.1815, 0.1815, 0.3605]], "relaxed_in": "r²SCAN", "starting_structure": "a calculated one from the Alexandria database"}, "values": {"band_gap_eV": 5.57, "gap_type": "indirect", "valence_top_at": "zone-boundary point k = (0.5, 0.5, 0)", "conduction_bottom_at": "Γ", "least_direct_gap_eV": 5.7, "least_direct_gap_at": "Γ", "band_gap_with_spin_orbit_eV": 5.57, "least_direct_gap_with_spin_orbit_eV": 5.68}, "ground_state": {"method": "r²SCAN", "program": "dft", "energy_above_hull_meV_per_atom": 35, "band_gap_eV": 4.6, "band_gap_with_spin_orbit_eV": 4.6, "magnetic_order": "none"}, "run_times": {"this_property": ["HSE06 single point with band energies, 2 runs (8 atoms): 7 s (3×3×3 k-mesh, bands at 1 k-point) and 13 s (75 k-points, bands at 4 k-points) on 16 vCPUs (AMD EPYC).", "HSE06+SOC single point with band energies (8 atoms, 3×3×3 k-mesh, bands at 1 k-point): 29 s on 16 vCPUs (AMD EPYC 9R45).", "Together these used 13 vCPU-minutes."]}}